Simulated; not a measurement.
{"formula": "In4As3P", "space_group": "P-43m", "property": "phonon-limited carrier mobility", "of": {"carriers": "electrons"}, "method": {"name": "An attempt at the Boltzmann equation with all phonons and electron–phonon matrix elements in PBEsol at the structure given", "program": "ABINIT 10.8.3"}, "caution": "Some of these results are doubtful; see the notes after them.", "structure": {"cell": {"a": 6.032}, "sites": [["In", "4e", 0.246, 0.246, 0.246], ["As", "3c", 0, 0.5, 0.5], ["P", "1a", 0, 0, 0]], "relaxed_in": "r²SCAN+rVV10", "starting_structure": "an ordered model of a disordered alloy, made by putting other elements into a structure from the Materials Project or the Crystallography Open Database and relaxing it with the learned potential PET-OMat"}, "values": {"drift_mobility_300K_cm2_per_V_s": null}, "ground_state": {"method": "r²SCAN+rVV10", "program": "our DFT code", "energy_above_hull_meV_per_atom": 3, "magnetic_order": "none"}, "notes_on_the_results": {"notes": ["No value is given, since we calculate the scattering in PBEsol, in which this crystal's valence and conduction bands overlap or lie under 0.1 eV apart, or else meet once spin–orbit coupling is added.", "The remaining notes are on the crystal's structure and ground state.", "In r²SCAN+rVV10, a gap as narrow as this crystal's is often half the real one, or less."], "on_the_method": {"known_error": "It leaves out defects, dopants, polarons and two-phonon scattering, and our tests, in which ten mobilities came out 0.7 to 3.2 times those measured, had no run that failed a check, as this one did."}}, "run_times": {"this_property": ["ABINIT, PBEsol search for band valleys with its ground state (8 atoms): 92 s on 32 vCPUs (AMD EPYC)."]}}